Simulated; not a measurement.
{"formula": "Au2MnIn", "space_group": "Fm-3m", "property": "optical response and colour of a metal", "method": {"name": "r²SCAN", "program": "dft", "known_error": "In our tests on 21 metals, its reflectance near 633 nm missed the measured one by 4 percentage points in the median, but by 19 to 28 in copper, TiN and AuAl₂, and in an earlier test by 38 in VN."}, "notes": ["The spectrum is that of independent particles, without local fields or spin–orbit coupling. The free electrons' damping isn't calculated, but taken as 0.1 eV. The transitions between bands are smeared by 0.1 eV, and their lifetimes, which would smooth peaks and dips, are left out.", "A reflectance is a flat surface's at normal incidence, and the colour is that of its mirror reflection in daylight. They and ε are means over polarisations. The film is free-standing and has that mean ε, and the sunlight is AM1.5G. The sphere is far smaller than the wavelength, and a value for a range is a mean over photon energy.", "r²SCAN puts the filled d bands of Au too high, so any transitions from them begin too low, in a true metal by some tenths of an eV. These are the figures of the magnetic order that is given, and can change much with that order. The plasma energy and colour can be far off if the moments are false.", "The lowest plasmon is taken as the first energy at which ε₁ rises through zero with an ε₂ under 2, or under 5 if that zero is sharp. The strongest peak of energy loss can lie far higher. Over 8 eV ε₁ often grazes zero, so the plasmon can be many eV wide, and another zero could have counted. Its energy hasn't been tested against measurement.", "The remaining notes are on the crystal's structure and ground state.", "r²SCAN can give a metal moments that are too large, or that the real one lacks, and can choose the wrong order."], "caution": "The crystal's structure or ground state is in some doubt; see the notes after the results.", "values": {"unscreened_plasma_energy_of_free_electrons_eV": 7.55, "lowest_plasmon_eV": 11.03, "interband_onset_eV": null, "reflectance_percent": {"450 nm": 59, "550 nm": 61, "633 nm": 66, "650 nm": 67}, "permittivity_at_633_nm": {"ε1": -10, "ε2": 14}, "interband_ε2": {"0.5 eV": 50, "0.75 eV": 23, "1 eV": 27, "1.25 eV": 20, "1.5 eV": 12, "2 eV": 13, "3 eV": 8.6, "5 eV": 5.9}, "plasmonic_quality_−ε1/ε2_at_633_nm": 0.72, "colour_CIELAB": {"L*": 82, "a*": 3, "b*": 2, "C*": 4}, "sunlight_absorbed_by_an_opaque_piece_percent": 27, "daylight_through_a_10_nm_film_percent": 30, "absorption_of_a_small_sphere_in_water_um2_per_um3": {"400 to 700 nm": 21, "700 to 1350 nm": 3.7}, "mean_interband_ε2_from_800_to_2500_nm": 23}, "structure": {"cell": {"a": 6.604}, "sites": [["Au", "8c", 0.25, 0.25, 0.25], ["Mn", "4a", 0, 0, 0], ["In", "4b", 0.5, 0.5, 0.5]], "relaxed_in": "r²SCAN", "starting_structure": "a calculated one from the Alexandria database"}, "ground_state": {"method": "r²SCAN", "program": "dft", "energy_above_hull_meV_per_atom": 67, "magnetic_order": "ferromagnetic", "kind_of_order_is_decided_in_this_method": false}, "notes_on_the_results": {"notes": ["With the transitions between bands, the lowest plasmon lies at 11.03 eV, where the mean ε₁ rises through zero and ε₂, with the free electrons' part, is 1.7.", "The mean ε₂ of the transitions between bands is already over 1 at 0.3 eV, the lowest energy that is looked at, so no onset is given. A clear window, in which it stays under 1 just above the plasmon, is looked for only where the plasmon lies under 5 eV.", "The absorption of a small sphere of it in water has no strong, clear peak between 0.5 and 5 eV, but rises to 86 μm² per μm³ by 5 eV. The sphere's plasmon needs ε₁ near −3.5 and a small ε₂.", "The remaining notes are on the crystal's structure and ground state.", "The magnetic order is undecided, since the lowest states are too close to rank with confidence."]}, "run_times": {"this_property": ["r²SCAN single point with independent-particle optics (4 atoms, 16×16×16 k-mesh, 63 bands, k·p interpolation between the k-points, spin-polarised): 62 s on 4 vCPUs (AMD EPYC)."]}}